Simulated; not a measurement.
{"formula": "Nb5B2S2", "space_group": "Cmce", "property": "orbital make-up of the electronic states", "method": {"name": "r²SCAN, with Löwdin's projections of the states", "program": "our DFT code", "known_error": "In our tests on 61 crystals, our DFT code and VASP agreed within 0.05 eV on a centre and 1 point on a share nine times in ten, but another choice of orbitals often changes a share by 10 to 60% of itself, and typically moves a centre by 0.1 eV, or by 0.3 for an early metal's d and 0.7 for a metal's p."}, "notes": ["Our DFT code projects the states on free atoms' orbitals, made orthogonal by Löwdin's method, and our own script averages over energy, so counts and shares are approximate.", "A shell's centre is the mean energy of the middle 80% of its filled states, over all its element's atoms, and its marks are the means around their 10% and 90% points. Its count includes its share of the bonds, so a formally empty shell has one too.", "Energies are from the Fermi level, and states are counted down to −17 eV. A shell may have gaps between its marks, so its centre is a mean and needn't be a level. Weight in a distant band can pull a mark far out, and the centre too.", "Densities of states are of both spins, and are converged to about 5%, except beside narrow peaks and in dips. Those at the Fermi level are averaged over about 0.1 eV, so beside a steep edge they take in its tail.", "The rest of the states lies in shells that aren't named, such as most elements' outer s, or in no orbital, as between the atoms. Most metals' empty p shells aren't projected on, so their neighbours' counts and shares take in part of that weight."], "values": {"filled_shells": {"Nb 4d": {"electrons_per_atom": 4.2, "centre_eV": -3.12, "lower_mark_eV": -7.4, "upper_mark_eV": -0.6}, "B 2p": {"electrons_per_atom": 2.5, "centre_eV": -3.91, "lower_mark_eV": -6.9, "upper_mark_eV": -2.1}, "S 3p": {"electrons_per_atom": 4.4, "centre_eV": -6.09, "lower_mark_eV": -7.6, "upper_mark_eV": -3.4}}, "states_at_the_fermi_level_per_eV_per_atom": 0.49, "mean_states_per_eV_per_atom_in_ranges_from_the_fermi_level": {"−1.5 to 0 eV": 0.42, "−0.3 to 0 eV": 0.48, "0 to 0.3 eV": 0.42, "0 to 1.5 eV": 0.55}, "shares_at_the_fermi_level_percent": {"Nb 4d": 85, "S 3p": 4, "B 2p": 4, "the rest": 7}, "states_at_the_fermi_level_per_eV_per_atom_of_its_element": {"Nb 4d": 0.75, "B 2p": 0.083, "S 3p": 0.094}}, "structure": {"cell": {"a": 12.896, "b": 6.25, "c": 6.231}, "sites": [["Nb", "4a", 0, 0, 0], ["Nb", "16g", 0.1235, 0.1719, 0.3272], ["B", "8f", 0, 0.1078, 0.6089], ["S", "8d", 0.2086, 0, 0]], "relaxed_in": "r²SCAN", "starting_structure": "a calculated one from the Alexandria database"}, "ground_state": {"method": "r²SCAN", "program": "our DFT code", "energy_above_hull_meV_per_atom": 98, "magnetic_order": "none"}, "notes_on_the_results": {"notes": ["Within 1.5 eV of the Fermi level the density of states, per eV and atom and averaged over about 0.1 eV, is highest (0.64) at +1.35 eV. Within 1.5 eV of the Fermi level it is lowest (0.23) at −1.40 eV."]}, "run_times": {"this_property": ["Our DFT code, r²SCAN single point with density of states (18 atoms, 294 k-points, 1,584-point k-mesh for the density of states): 60 s on 16 vCPUs (Intel Xeon)."]}}